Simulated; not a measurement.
{"formula": "Mg6SiO8", "space_group": "Fm-3m", "property": "phonon spectrum", "method": {"name": "harmonic phonons by finite displacements in r²SCAN", "program": "The DFT code for the forces and phonopy 4.13 for the interpolation, with our own scripts for the force constants and sums", "known_error": "In our tests of r²SCAN on insulators without moments, the highest optical frequency at Γ, without any longitudinal shift, was typically 1.3% from the measured one (91 crystals) and the entropy at 298 K 1.2% (62), with nine in ten within about 6 and 4%, but one soft polar mode was 30% too low."}, "notes": ["The force constants are from frozen waves at 8 distinct wavevectors, on a superlattice that is at least 23 Å across.", "The LO–TO splitting is from Born charges and ε∞ found by perturbation theory with r²SCAN.", "The optical frequencies at Γ are without the shift of the longitudinal modes.", "The sums over the modes are given whether or not the crystal survives to each temperature, and leave out anharmonicity and thermal expansion.", "An instability between the calculated wavevectors could be missed, as could a weak one to a uniform strain.", "The Debye temperature is that of a Debye spectrum with the same mean frequency, and can lie far from the usual one, which rests on the sound waves.", "The dispersion's lines are in the reciprocal axes of the conventional cell, and run from Γ up to the wave that doubles the primitive cell. At ζ = 0 the longitudinal modes have their shift for that direction.", "The remaining notes are on the crystal's structure and ground state.", "The gap in r²SCAN is typically 20 to 30% too narrow, by our tests."], "values": {"has_imaginary_modes": false, "highest_frequency_cm-1": 806, "optical_frequencies_at_gamma_cm-1": [221, 221, 221, 308, 308, 311, 311, 311, 312, 312, 312, 379, 379, 379, 396, 396, 396, 415, 415, 424, 424, 424, 432, 432, 432, 486, 486, 486, 498, 498, 498, 578, 613, 613, 613, 632, 632, 632, 659, 664, 664, 664], "highest_longitudinal_frequency_at_gamma_cm-1": 806, "frequencies_at_zone_boundary_cm-1": {"L": [155, 155, 214, 218, 218, 273, 273, 279, 311, 338, 338, 349, 349, 355, 356, 356, 377, 401, 406, 406, 408, 408, 451, 451, 456, 457, 457, 476, 486, 493, 493, 495, 516, 516, 529, 568, 568, 618, 618, 620, 646, 654, 654, 703, 794], "X": [194, 194, 225, 225, 228, 293, 293, 298, 310, 318, 321, 321, 340, 352, 388, 389, 389, 394, 394, 411, 415, 420, 420, 422, 442, 442, 467, 492, 495, 496, 496, 509, 509, 509, 570, 588, 588, 596, 596, 634, 646, 679, 679, 681, 716]}, "dispersion_cm-1": {"(ζ, 0, 0)": {"ζ = 0": [0, 0, 0, 221, 221, 221, 308, 308, 311, 311, 312, 312, 312, 315, 379, 379, 379, 396, 396, 403, 415, 415, 424, 424, 424, 432, 432, 478, 486, 486, 498, 498, 498, 578, 587, 613, 613, 623, 632, 632, 632, 659, 664, 664, 806], "ζ = 1/2": [119, 119, 178, 226, 231, 231, 292, 292, 303, 318, 329, 329, 331, 335, 382, 382, 384, 388, 401, 401, 415, 415, 418, 443, 443, 453, 459, 488, 488, 493, 497, 508, 508, 521, 558, 588, 588, 614, 614, 623, 648, 671, 679, 679, 773], "ζ = 1": [194, 194, 225, 225, 228, 293, 293, 298, 310, 318, 321, 321, 340, 352, 388, 389, 389, 394, 394, 411, 415, 420, 420, 422, 442, 442, 467, 492, 495, 496, 496, 509, 509, 509, 570, 588, 588, 596, 596, 634, 646, 679, 679, 681, 716]}, "(ζ, ζ, 0)": {"ζ = 0": [0, 0, 0, 221, 221, 221, 308, 308, 311, 311, 312, 312, 312, 315, 379, 379, 379, 396, 396, 403, 415, 415, 424, 424, 424, 432, 432, 478, 486, 486, 498, 498, 498, 578, 587, 613, 613, 623, 632, 632, 632, 659, 664, 664, 806], "ζ = 1/2": [148, 175, 216, 223, 223, 270, 271, 285, 309, 310, 323, 329, 350, 355, 364, 367, 401, 401, 404, 412, 416, 417, 431, 445, 449, 450, 466, 476, 479, 488, 490, 503, 511, 522, 562, 569, 580, 609, 614, 616, 631, 653, 683, 705, 773], "ζ = 1": [194, 194, 225, 225, 228, 293, 293, 298, 310, 318, 321, 321, 340, 352, 388, 389, 389, 394, 394, 411, 415, 420, 420, 422, 442, 442, 467, 492, 495, 496, 496, 509, 509, 509, 570, 588, 588, 596, 596, 634, 646, 679, 679, 681, 716]}, "(ζ, ζ, ζ)": {"ζ = 0": [0, 0, 0, 221, 221, 221, 308, 308, 311, 311, 312, 312, 312, 315, 379, 379, 379, 396, 396, 403, 415, 415, 424, 424, 424, 432, 432, 478, 486, 486, 498, 498, 498, 578, 587, 613, 613, 623, 632, 632, 632, 659, 664, 664, 806], "ζ = 1/4": [95, 95, 167, 217, 228, 228, 290, 290, 311, 316, 316, 332, 332, 334, 374, 374, 390, 394, 394, 409, 418, 418, 432, 432, 448, 451, 451, 464, 484, 484, 493, 510, 510, 530, 559, 593, 593, 618, 623, 623, 650, 661, 661, 681, 800], "ζ = 1/2": [155, 155, 214, 218, 218, 273, 273, 279, 311, 338, 338, 349, 349, 355, 356, 356, 377, 401, 406, 406, 408, 408, 451, 451, 456, 457, 457, 476, 486, 493, 493, 495, 516, 516, 529, 568, 568, 618, 618, 620, 646, 654, 654, 703, 794]}}, "density_of_states": {"bin_width_cm-1": 50, "percent_of_modes": [0, 0, 1, 3, 7, 6, 11, 11, 16, 13, 7, 7, 9, 6, 2, 1, 0]}, "mean_frequency_cm-1": 437, "mean_frequency_by_element_cm-1": {"Mg": 355, "Si": 497, "O": 491}, "debye_temperature_of_the_mean_frequency_K": 838, "widest_gap_cm-1": 0, "zero_point_energy_meV_per_atom": 81.3, "vibrational_free_energy_meV_per_atom": {"50 K": 81, "100 K": 81, "200 K": 77, "298 K": 68, "600 K": 5, "1000 K": -132}, "vibrational_entropy_J_per_K_mol_atoms": {"50 K": 0.1, "100 K": 1.3, "200 K": 6.5, "298 K": 12.4, "600 K": 26.6, "1000 K": 38.6}, "isochoric_heat_capacity_J_per_K_mol_atoms": {"50 K": 0.5, "100 K": 3.6, "200 K": 12.1, "298 K": 17.3, "600 K": 22.6, "1000 K": 24.1}, "isochoric_specific_heat_at_298_K_J_per_g_K": 0.86, "mean_on_site_force_constant_N_per_m": {"Mg": 201, "Si": 467, "O": 243}, "rms_displacement_along_one_axis_at_298_K_Å": {"Mg": 0.064, "Si": 0.052, "O": 0.061}, "rms_displacement_along_one_axis_at_0_K_Å": {"Mg": 0.047, "Si": 0.039, "O": 0.049}}, "structure": {"cell": {"a": 8.307}, "sites": [["Mg", "24d", 0, 0.25, 0.25], ["Si", "4a", 0, 0, 0], ["O", "8c", 0.25, 0.25, 0.25], ["O", "24e", 0.2188, 0, 0]], "relaxed_in": "r²SCAN", "starting_structure": "a calculated one from the Alexandria database"}, "ground_state": {"method": "r²SCAN", "program": "dft", "energy_above_hull_meV_per_atom": 45, "magnetic_order": "none"}, "notes_on_the_results": {"notes": ["The zone's boundary is listed only where a wave doubles the cell. The softest mode there has 51% of its kinetic energy on Mg, 38% on O and 12% on Si, and moves the atoms mostly across the wavevector. Mg moves furthest.", "The spectrum has no gap wider than 6 cm⁻¹."]}, "run_times": {"this_property": ["r²SCAN single point, 23 runs: from 6 s (15 atoms, 4×4×4 k-mesh) to 1.8 min (60 atoms, 16 k-points) on 4 vCPUs, summing to 8.2 min.", "r²SCAN single point, 28 runs (60 atoms, 16 k-points): 8 to 32 s each on 16 vCPUs, summing to 7.4 min.", "r²SCAN single point, 3 runs (60 atoms, 16 k-points): 3 s each on one H100 GPU, summing to 9 s.", "r²SCAN DFPT permittivity and Born charges with their ground state (15 atoms, 4×4×4 k-mesh, further k-points of its own for the field's response): 9 s on 4 vCPUs (AMD EPYC 9R45).", "phonopy, phonon spectrum and thermal properties from given force constants (15 atoms): 8 s on 4 vCPUs (Intel Xeon).", "phonopy, phonon density of states from given force constants (15 atoms): 5 s on 4 vCPUs (Intel Xeon).", "phonopy, phonon dispersion from given force constants (15 atoms): 2 s on 4 vCPUs (Intel Xeon).", "Together these used 2.5 vCPU-hours and 9 s of an H100."]}}